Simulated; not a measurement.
{"formula": "Sr8Al", "space_group": "I4/mmm", "property": "electric field gradients and quadrupole couplings", "method": {"name": "r²SCAN", "program": "dft", "known_error": "In our tests on 74 crystals, 83 quadrupole couplings of various elements lay typically 10% from the measured ones, and within 25% four times in five, though small ones can be far off."}, "notes": ["The gradients are for atoms at rest. Vzz is the tensor's principal value of largest size. A coupling is the size of eQVzz/h, for the isotope's tabulated quadrupole moment Q (Stone, IAEA, INDC(NDS)-0833, 2021). A site's number counts its element's sites in the structure's order."], "caution": "Some of these results are doubtful; see the notes after them.", "values": {"sites": {"Sr1": {"Vzz_1e21_V_per_m2": 2.71, "asymmetry": 0.04, "isotope": "87Sr", "quadrupole_coupling_size_MHz": 20.0, "highest_NQR_line_MHz": 3.33}, "Sr2": {"Vzz_1e21_V_per_m2": 0.85, "asymmetry": 0.05, "isotope": "87Sr", "quadrupole_coupling_size_MHz": 6.24, "highest_NQR_line_MHz": 1.04}, "Al": {"Vzz_1e21_V_per_m2": -1.27, "asymmetry": 0.0, "Vzz_axis": "along c", "isotope": "27Al", "quadrupole_coupling_size_MHz": 4.51, "highest_NQR_line_MHz": 1.35}}}, "structure": {"cell": {"a": 12.311, "c": 5.698}, "sites": [["Sr", "8h", 0.3475, 0.3475, 0], ["Sr", "8i", 0.32, 0, 0], ["Al", "2a", 0, 0, 0]], "relaxed_in": "r²SCAN", "starting_structure": "a calculated one from the Alexandria database"}, "ground_state": {"method": "r²SCAN", "program": "dft", "energy_above_hull_meV_per_atom": 105, "magnetic_order": "none"}, "notes_on_the_results": {"notes": ["By Löwdin's projections, Al's p orbital along the axis of Vzz holds 0.90 electrons, and the two across it 0.81 each on average. These counts move charge from anions to cations, so they compare only between sites with like neighbours, and to about 0.03 electron. In our tests an imbalance of under 0.2 electron followed the gradient poorly.", "At Sr1 and Sr2, a coarser mesh of k-points may change the gradient by up to a quarter, or by 0.04 × 10²¹ V/m² where it is small.", "The remaining notes are on the crystal's structure and ground state.", "Started from a learned potential's guess instead, DFT relaxes the crystal into another form, with space group I4/mmm and 49.65 Å³ per atom, which is 25 meV per atom lower, and which the energy above the hull doesn't count."]}, "run_times": {"this_property": ["r²SCAN single point with electric field gradients, 2 runs (9 atoms): 15 s (648 k-points) and 16 s (1,029 k-points) on 16 vCPUs (Intel Xeon).", "r²SCAN single point (9 atoms, 192 k-points): 13 s on 4 vCPUs (AMD EPYC).", "Together these used 9.1 vCPU-minutes."]}}